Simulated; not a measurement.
{"material": "ZrO2 with Gd on 6.25% of the cation sites and compensating vacancies on 1.56% of the O sites, as a (001) film at -2% biaxial strain", "series": ["Fluorite oxides with 2 Gd on cation sites and 1 anion vacancy, in a cell of 32 formula units, as a (001) film at -2% strain: the host changes", "ZrO2 with 2 X on cation sites and 1 anion vacancy, in a cell of 32 formula units, as a (001) film at -2% strain: the element X changes", "ZrO2 with 2 Gd on cation sites and 1 anion vacancy, in a cell of 32 formula units, as a (001) film: the strain changes", "ZrO2 with 2n Gd on cation sites and n anion vacancies, in a cell of 32 formula units, as a (001) film at -2% strain: the number n changes"], "method": "Plane-wave PAW DFT in our DFT code, with static nuclei, in a neutral periodic cell of 32 formula units, Zr30Gd2O63. Structures were searched with the learned potential PET-MAD, which also proposed the steps, and relaxed on r²SCAN+rVV10's forces at the k-point (¼, ¼, ¼). Values in r²SCAN, PBEsol and LDA are each relaxed again in that functional, on its own lattice, and HSE06's are single points on the r²SCAN+rVV10 structures. Energies, gaps and charges are taken on four k-points that include Γ, after a search for lower electronic states, which also tries spin in the main method, and in the others if the gap is narrow. A gap is between the last filled and the first empty level there, a defect's included. The smooth cutoff is centred at 570 eV, or 510 eV in HSE06. The film is a bulk cell with no surfaces, whose plane is held at this strain from the same composition's stress-free polar phase (positive is tensile). It can stretch and shear out of that plane. The polar phase's long axis is a, its polar and spacer layers alternate along b, and its polar axis is c. Space groups are those of the pure oxides. The starting state was tested for a plateau by relaxing its atoms further, towards 0.001 eV/Å, and then its cell if they moved, and any fall of over 0.5 meV per formula unit was kept. The reversed states and any minimum on a route weren't tested so. The cations are in one fixed quasi-random arrangement. The 4f shell of Gd is held in the core. Coordinations are Hoppe's effective ones, with their weighted bond lengths. The dopants' and vacancies' sites aren't searched again in the reversed state, so it can differ in energy. Uniform reversal is a climbing elastic band on which the rows of anions along c are held in step, as is the ions' net shift along a and b. The atoms are otherwise free. A barrier is its top over the starting state. That top wasn't tested for a second unstable direction, so a lower way may lie beside it. The polarisation is half the charge that a reversal moves along c, by Berry phases. Those phases, and the images' and the reversed state's energies, are at (¼, ¼, ¼). The steepest slope is the field along c at which the band's own path would run downhill throughout. Nothing is relaxed in a field, so it only estimates the intrinsic coercive field. Real films switch by nuclei and moving walls, at lower fields. The free path holds no atoms, and its barrier depends on the cell's size. It was searched with PET-MAD, on which its way between the saddles rests. The other methods have only the saddle that is highest in the main one.", "known_errors": ["The checks against measurements give mean differences, for r²SCAN+rVV10 unless another method is named. Our marks were set beforehand. A value's is in brackets, and changes between compositions or stresses have to be within 50% of their size, with 80% going the right way.", "The polarisation by the tetragonal route, against spontaneous ones inferred from Y-doped HfO2 films: 12% off on 3 values (mark 20%). This met our marks.", "That polarisation, against √3 times the remanent one of (111) HfO2 films with Ce, Y or Zr: 2.1 times as large on 5 values (mark 20%); the changes are 46% off; 2 of 2 go the right way. This missed our marks. A remanent value counts only the part of a film that is polar and switches.", "The steepest slope of a uniform reversal's energy against its polarisation, on the route where it's least, against the coercive fields along c of (111) HfO2 films with Ce, Y or Zr: 7.7 times as large on 5 values (mark 50%). This missed our marks. Films switch by nuclei and moving walls.", "Barriers have no measured values. Other dopants weren't checked, nor the effects of vacancies or strain.", "VASP's r²SCAN+rVV10 differs by 4% on 22 barriers (of 74 meV per formula unit on average).", "In undoped crystals, on 24 barriers (of 106 meV per formula unit on average), the differences from the RPA are 5% for r²SCAN+rVV10, 7% for r²SCAN, 5% for PBEsol, 9% for LDA and 12% for HSE06.", "The free path is searched twice, the second time harder, and the lower sound one is kept. ", "Our DFT code warns that the Berry phases' mesh is coarse, but 2×2×4 k-points changed 15 polarisations by 0.3% at most.", "Another quasi-random arrangement of the dopants changed 48 uniform barriers by 11% on average, and 37 meV per formula unit at most."], "doubts": ["Some of these results are doubtful; see the notes after them."], "starting_state": {"r²SCAN+rVV10": {"a_b_c_A": [5.171, 4.986, 5.196], "angles_deg": [89.5, 89.6, 90.0], "volume_per_cation_site_A3": 33.49, "by_element": {"Gd": {"coordination": 7.0, "bond_A": 2.313, "bader_charge_e": 2.21}, "Zr": {"coordination": 6.7, "bond_A": 2.128, "bader_charge_e": 2.68}, "O": {"coordination": 3.4, "bond_A": 2.133, "bader_charge_e": -1.35}}, "mean_anion_shifts_from_fluorite_A": {"tetragonal_along_a": 0.312, "polar_along_c": 0.264, "antipolar_along_c": 0.254}, "mean_stress_in_the_plane_GPa": -9.2}, "gap_eV": {"r²SCAN+rVV10": 4.04, "HSE06": 5.14}}, "uniform_reversal": {"by the tetragonal structure": {"motion": "The threefold oxygens go back through their fluorite sites, and the same layers end polar.", "barrier_meV_per_formula_unit": {"r²SCAN+rVV10": 30.9, "r²SCAN": 30.4, "PBEsol": 28.7, "LDA": 20.7, "HSE06": 29.1}, "polarisation_uC_per_cm2": {"r²SCAN+rVV10": 52.3, "r²SCAN": 51.4, "PBEsol": 52.9, "LDA": 41.5}, "steepest_slope_as_a_field_there_and_back_MV_per_cm": {"r²SCAN+rVV10": [9.0, 7.2], "r²SCAN": [7.5, 5.8], "PBEsol": [8.7, 7.0], "LDA": [11.0, 9.7]}, "reversed_state's_energy_meV_per_formula_unit": {"r²SCAN+rVV10": 20.4, "r²SCAN": 19.7, "PBEsol": 18.6, "LDA": 19.9}, "r²SCAN+rVV10": {"tetragonal_minimum": "yes", "note": "A structure on the way lies below both polar states, so they're only metastable against it.", "anions'_mean_travel_against_the_cations_A": 0.536, "effective_charge_of_an_anion_over_that_travel_e": -2.07, "images": {"charge_switched_uC_per_cm2": [0.0, 6.2, 13.2, 20.6, 29.4, 39.0, 48.8, 61.1, 73.8, 86.5, 92.1, 98.2, 104.6], "energy_meV_per_formula_unit": [0.0, 3.6, 10.0, 13.0, 7.4, -6.4, -15.0, -2.5, 20.6, 30.7, 28.7, 23.7, 20.4], "largest_force_left_eV_per_A": 0.07}}, "top": {"r²SCAN+rVV10": {"a_b_c_A": [5.171, 4.986, 5.194], "angles_deg": [90.9, 90.2, 90.0], "volume_per_cation_site_A3": 33.48, "by_element": {"Gd": {"coordination": 7.2, "bond_A": 2.302, "bader_charge_e": 2.21}, "Zr": {"coordination": 6.5, "bond_A": 2.126, "bader_charge_e": 2.69}, "O": {"coordination": 3.3, "bond_A": 2.134, "bader_charge_e": -1.35}}, "mean_anion_shifts_from_fluorite_A": {"tetragonal_along_a": 0.276, "polar_along_c": -0.172, "antipolar_along_c": -0.144}, "mean_stress_in_the_plane_GPa": -9.6}, "gap_eV": {"r²SCAN+rVV10": 4.17, "HSE06": 5.27}}}, "with the layers changing roles": {"motion": "The spacer layers turn polar as the polar ones turn into spacers. Halfway is the Pbcn structure, or the tetragonal one where the antipolar shift vanishes.", "barrier_meV_per_formula_unit": {"r²SCAN+rVV10": 25.4, "r²SCAN": 25.6, "PBEsol": 23.9, "LDA": 22.7, "HSE06": 23.5}, "polarisation_uC_per_cm2": {"r²SCAN+rVV10": 52.4, "r²SCAN": 51.4, "PBEsol": 52.7, "LDA": 46.6}, "steepest_slope_as_a_field_there_and_back_MV_per_cm": {"r²SCAN+rVV10": [7.7, 5.2], "r²SCAN": [6.3, 4.6], "PBEsol": [7.4, 5.0], "LDA": [10.2, 5.5]}, "reversed_state's_energy_meV_per_formula_unit": {"r²SCAN+rVV10": 13.6, "r²SCAN": 12.9, "PBEsol": 13.9, "LDA": 17.5}, "antipolar_shift_near_halfway_A": {"r²SCAN+rVV10": 0.01, "r²SCAN": 0.01, "PBEsol": 0.01, "LDA": 0.01}, "r²SCAN+rVV10": {"note": "A structure on the way lies below both polar states, so they're only metastable against it.", "anions'_mean_travel_against_the_cations_A": 0.539, "effective_charge_of_an_anion_over_that_travel_e": -2.07, "images": {"charge_switched_uC_per_cm2": [0.0, 12.0, 23.0, 33.6, 42.6, 49.0, 53.1, 57.6, 66.2, 75.7, 85.6, 95.3, 104.8], "energy_meV_per_formula_unit": [0.0, 8.0, 13.1, 5.8, -3.8, -7.6, -7.7, -4.9, 6.8, 20.6, 25.4, 20.5, 13.6], "largest_force_left_eV_per_A": 0.07}}, "top": {"r²SCAN+rVV10": {"a_b_c_A": [5.171, 4.986, 5.186], "angles_deg": [90.1, 90.1, 90.0], "volume_per_cation_site_A3": 33.43, "by_element": {"Gd": {"coordination": 7.5, "bond_A": 2.325, "bader_charge_e": 2.22}, "Zr": {"coordination": 6.5, "bond_A": 2.126, "bader_charge_e": 2.69}, "O": {"coordination": 3.3, "bond_A": 2.133, "bader_charge_e": -1.35}}, "mean_anion_shifts_from_fluorite_A": {"tetragonal_along_a": 0.273, "polar_along_c": -0.167, "antipolar_along_c": 0.147}, "mean_stress_in_the_plane_GPa": -9.9}, "gap_eV": {"r²SCAN+rVV10": 4.28, "HSE06": 5.4}}}, "across the cation planes": {"motion": "The threefold oxygens go on through a plane of cations, by the Pbcm structure. That moves charge the opposite way to the other two routes.", "barrier_meV_per_formula_unit": {"r²SCAN+rVV10": 140.3, "r²SCAN": 149.2, "HSE06": 169.5}, "polarisation_uC_per_cm2": {"r²SCAN+rVV10": 68.2, "r²SCAN": 68.4, "PBEsol": 68.2}, "steepest_slope_as_a_field_there_and_back_MV_per_cm": {"r²SCAN+rVV10": [15.5, 13.6], "r²SCAN": [16.3, 14.5]}, "reversed_state's_energy_meV_per_formula_unit": {"r²SCAN+rVV10": 18.0, "r²SCAN": 17.5, "PBEsol": 16.1}, "no_field": "In PBEsol the band takes another way, or is too irregular for one.", "r²SCAN+rVV10": {"anions'_mean_travel_against_the_cations_A": 0.744, "effective_charge_of_an_anion_over_that_travel_e": -1.95, "images": {"charge_switched_uC_per_cm2": [0.0, 7.8, 17.6, 31.1, 48.9, 69.5, 88.2, 104.3, 118.0, 128.4, 136.4], "energy_meV_per_formula_unit": [0.0, 6.1, 30.6, 74.1, 119.2, 140.1, 124.3, 86.8, 48.1, 24.3, 18.0], "largest_force_left_eV_per_A": 0.08}}, "top": {"r²SCAN+rVV10": {"a_b_c_A": [5.171, 4.986, 5.132], "volume_per_cation_site_A3": 33.08, "by_element": {"Gd": {"coordination": 6.7, "bond_A": 2.302, "bader_charge_e": 2.19}, "Zr": {"coordination": 6.0, "bond_A": 2.108, "bader_charge_e": 2.66}, "O": {"coordination": 3.0, "bond_A": 2.102, "bader_charge_e": -1.34}}, "mean_anion_shifts_from_fluorite_A": {"tetragonal_along_a": 0.376, "polar_along_c": 0.635, "antipolar_along_c": 0.634}, "mean_stress_in_the_plane_GPa": -7.3}, "gap_eV": {"r²SCAN+rVV10": 3.63, "HSE06": 4.74}}}}, "easiest_uniform_route": {"r²SCAN+rVV10": "with the layers changing roles", "r²SCAN": "with the layers changing roles", "HSE06": "with the layers changing roles"}, "lowest_free_path_found": {"search": "PET-MAD relaxed 14 paths, towards 3 reversed states. The one that was kept, by its r²SCAN+rVV10 top, began as the route with the layers changing roles, taken as a moving front. It has 2 high summits in PET-MAD, of which r²SCAN+rVV10 refined 1.", "barrier_meV_per_formula_unit": {"r²SCAN+rVV10": 20.1, "r²SCAN": 20.2, "PBEsol": 19.5, "LDA": 19.2, "HSE06": 18.6}, "PET-MAD": {"deepest_well_on_the_way_under_both_polar_states_meV_per_formula_unit": 4}, "r²SCAN+rVV10": {"barrier_eV_per_cell": 0.64, "barrier_over_the_lowest_uniform_one": 0.79, "rows_of_oxygen_at_the_top": {"under a fifth of the way": 0, "on their way": 4, "over four fifths of the way": 12}}, "top": {"r²SCAN+rVV10": {"a_b_c_A": [5.171, 4.986, 5.19], "volume_per_cation_site_A3": 33.45, "by_element": {"Gd": {"coordination": 7.3, "bond_A": 2.328, "bader_charge_e": 2.22}, "Zr": {"coordination": 6.6, "bond_A": 2.126, "bader_charge_e": 2.69}, "O": {"coordination": 3.4, "bond_A": 2.134, "bader_charge_e": -1.35}}, "mean_anion_shifts_from_fluorite_A": {"tetragonal_along_a": 0.287, "polar_along_c": -0.198, "antipolar_along_c": 0.184}, "mean_stress_in_the_plane_GPa": -9.6}, "gap_eV": {"r²SCAN+rVV10": 4.27, "HSE06": 5.39}}}, "changes": {"from": "ZrO2 with Gd on 6.25% of the cation sites and compensating vacancies on 1.56% of the O sites, as a (001) film at 0% biaxial strain", "the barrier to uniform reversal by the tetragonal structure, in meV per formula unit": {"r²SCAN+rVV10": 2.6, "r²SCAN": 2.7, "PBEsol": 0.4, "HSE06": 1.9, "methods_agree_on_the_sign": "no"}, "the barrier to uniform reversal with the layers changing roles, in meV per formula unit": {"r²SCAN+rVV10": 2.6, "r²SCAN": 2.8, "PBEsol": 0.8, "LDA": 3.0, "HSE06": 1.0, "methods_agree_on_the_sign": "too close to tell"}, "the barrier to uniform reversal across the cation planes, in meV per formula unit": {"r²SCAN+rVV10": -7.5, "r²SCAN": -11.4, "HSE06": -12.5, "methods_agree_on_the_sign": "yes among these, but there is no value in PBEsol and LDA"}, "the barrier on the lowest free path found, in meV per formula unit": {"r²SCAN+rVV10": 1.6, "r²SCAN": 1.7, "PBEsol": 0.5, "LDA": 3.1, "HSE06": 0.7, "methods_agree_on_the_sign": "too close to tell"}, "the polarisation that reverses by the tetragonal structure, in μC/cm²": {"r²SCAN+rVV10": 4.7, "r²SCAN": 5.4, "PBEsol": 4.3, "LDA": -8.0, "methods_agree_on_the_sign": "no"}, "the polarisation that reverses across the cation planes, in μC/cm²": {"r²SCAN+rVV10": 0.4, "r²SCAN": -0.4, "PBEsol": 0.6, "methods_agree_on_the_sign": "no among these, but there is no value in LDA"}}, "r²SCAN+rVV10_structure_at_the_top_with_the_layers_changing_roles": {"cell_A": [[10.342, 0.0, 0.0], [0.0, 9.972, 0.0], [-0.022, -0.021, 10.373]], "fractional_positions": {"Gd": "0.9981 0.0131 0.0273; 0.2418 0.5034 0.2681", "Zr": "0.0148 0.9944 0.5292; 0.0032 0.2531 0.2809; 0.9909 0.2617 0.7785; 0.0100 0.5058 0.0113; 0.0150 0.4933 0.5257; 0.9925 0.7502 0.2726; 0.9885 0.7623 0.7782; 0.2394 0.9949 0.2828; 0.2402 0.9970 0.7781; 0.2609 0.2570 0.0253; 0.2658 0.2575 0.5259; 0.2431 0.4973 0.7742; 0.2554 0.7669 0.0297; 0.2647 0.7580 0.5304; 0.5093 0.9933 0.0346; 0.5150 0.9938 0.5321; 0.4948 0.2559 0.2804; 0.4886 0.2610 0.7783; 0.5103 0.4945 0.0306; 0.5140 0.4937 0.5290; 0.4864 0.7554 0.2795; 0.4849 0.7582 0.7824; 0.7411 0.9886 0.2862; 0.7383 0.9878 0.7811; 0.7391 0.2358 0.0074; 0.7643 0.2526 0.5255; 0.7370 0.5071 0.2801; 0.7393 0.4959 0.7763; 0.7515 0.7501 0.0273; 0.7671 0.7576 0.5317", "O": "0.1645 0.1272 0.1361; 0.0844 0.0991 0.3710; 0.1818 0.0966 0.6094; 0.0961 0.1169 0.8600; 0.0943 0.3774 0.1437; 0.1390 0.3581 0.4065; 0.1149 0.3612 0.6533; 0.1409 0.3694 0.9006; 0.1374 0.6320 0.1137; 0.0773 0.6103 0.3772; 0.1762 0.5985 0.6117; 0.0829 0.6040 0.8559; 0.1119 0.8749 0.1607; 0.1438 0.8621 0.4055; 0.1137 0.8620 0.6543; 0.1354 0.8663 0.8997; 0.4227 0.1450 0.1235; 0.3362 0.1522 0.3681; 0.4272 0.1470 0.6235; 0.3409 0.1486 0.8740; 0.3722 0.3806 0.1405; 0.3990 0.3874 0.4014; 0.3653 0.3883 0.6490; 0.3892 0.3971 0.8943; 0.4008 0.6415 0.1222; 0.3406 0.6579 0.3786; 0.4252 0.6463 0.6240; 0.3270 0.6555 0.8678; 0.3604 0.8902 0.1527; 0.3939 0.8976 0.4014; 0.3657 0.8895 0.6537; 0.3869 0.8951 0.9031; 0.6728 0.0921 0.1250; 0.5882 0.1049 0.3757; 0.6775 0.1023 0.6240; 0.5967 0.1175 0.8855; 0.6299 0.3615 0.1459; 0.6464 0.3627 0.3993; 0.6139 0.3602 0.6490; 0.6333 0.3690 0.8948; 0.6481 0.6116 0.1275; 0.5829 0.6014 0.3689; 0.6753 0.6022 0.6188; 0.5857 0.6104 0.8749; 0.6061 0.8603 0.1523; 0.6407 0.8587 0.4039; 0.6145 0.8604 0.6547; 0.6331 0.8637 0.9038; 0.8985 0.1993 0.1242; 0.8395 0.1401 0.3764; 0.9296 0.1532 0.6197; 0.8456 0.1324 0.8726; 0.8925 0.3934 0.3800; 0.8627 0.3922 0.6468; 0.8805 0.3805 0.9086; 0.8885 0.5986 0.1406; 0.8288 0.6522 0.3743; 0.9245 0.6502 0.6201; 0.8403 0.6346 0.8818; 0.8544 0.8706 0.1546; 0.8952 0.8859 0.4020; 0.8650 0.8939 0.6527; 0.8770 0.8771 0.8996"}}, "notes_on_the_results": {"doubts": ["In LDA, the reversed state of the route across the cation planes relaxed to a structure nearer to the tetragonal phase. It ended 0.18 Å rms from the pure tetragonal phase, with 0 atoms over 0.7 Å from its sites, and 17% of the way to the polar phase.", "In PBEsol the band across the cation planes settled on another way than in r²SCAN+rVV10, so its top (130.7 meV per formula unit) isn't counted as this route's barrier."]}, "run_times": ["tighter r²SCAN+rVV10 relaxations of the phases in our DFT code, 6 runs (95 atoms): 49 to 187 s each on 8 vCPUs (AMD EPYC, Intel Xeon).", "one route's r²SCAN+rVV10 relaxations and elastic bands in our DFT code, with starts and steps from PET-MAD, 3 runs (95 atoms): 746 to 1,024 s each on 8 vCPUs (AMD EPYC, Intel Xeon).", "a search for paths with PET-MAD, and its r²SCAN+rVV10 saddles in our DFT code, 2 runs (95 atoms): 947 to 1,524 s each on 16 vCPUs (AMD EPYC, Intel Xeon).", "r²SCAN+rVV10 single points in our DFT code, with a search for lower electronic states and Bader charges (95 atoms): 1,634 s on 8 vCPUs (AMD EPYC).", "the phases, bands and saddle relaxed again in r²SCAN, in our DFT code, with steps from PET-MAD (95 atoms): 2,546 s on 8 vCPUs (Intel Xeon).", "tighter r²SCAN relaxations of the phases in our DFT code (95 atoms): 257 s on 8 vCPUs (Intel Xeon).", "r²SCAN single points in our DFT code, with a search for lower electronic states (95 atoms): 529 s on 8 vCPUs (AMD EPYC).", "the phases, bands and saddle relaxed again in PBEsol, in our DFT code, with steps from PET-MAD (95 atoms): 2,898 s on 8 vCPUs (Intel Xeon).", "tighter PBEsol relaxations of the phases in our DFT code (95 atoms): 551 s on 8 vCPUs (Intel Xeon).", "PBEsol single points in our DFT code, with a search for lower electronic states (95 atoms): 507 s on 8 vCPUs (AMD EPYC).", "the phases, bands and saddle relaxed again in LDA, in our DFT code, with steps from PET-MAD (95 atoms): 1,544 s on 8 vCPUs (AMD EPYC).", "tighter LDA relaxations of the phases in our DFT code (95 atoms): 213 s on 8 vCPUs (Intel Xeon).", "LDA single points in our DFT code, with a search for lower electronic states (95 atoms): 397 s on 8 vCPUs (AMD EPYC).", "HSE06 single points in our DFT code, with a search for lower electronic states (95 atoms): 2,941 s on 16 vCPUs (Intel Xeon 6975P-C).", "r²SCAN+rVV10 single points in our DFT code, with a search for lower electronic states and Berry phases (95 atoms): 2,560 s on 8 vCPUs (Intel Xeon).", "r²SCAN single points in our DFT code, with a search for lower electronic states and Berry phases (95 atoms): 1,452 s on 8 vCPUs (AMD EPYC).", "PBEsol single points in our DFT code, with a search for lower electronic states and Berry phases (95 atoms): 1,788 s on 8 vCPUs (Intel Xeon).", "LDA single points in our DFT code, with a search for lower electronic states and Berry phases (95 atoms): 586 s on 8 vCPUs (AMD EPYC)."]}